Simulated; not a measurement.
{"molecule": "TiCl(NH2)2", "what": "How diamidochlorotitanium ionises, takes up an electron and breaks into ions, in the gas", "formula": "H4ClN2Ti", "ligands": {"NH2": "amido"}, "about": "Each species is calculated as one molecule in vacuum, in its lowest form found. Molecules are chosen to fill series, and some have never been made.", "series": ["The ions of MCl(NH2)2, in the gas", "The ions of Ti(NH2)2X, in the gas", "The ions of TiClX2, in the gas", "The ions of TiClₙ(NH2)2, in the gas", "The ions of TiCl₃₋ₙ(NH2)ₙ, in the gas", "The ions of TiCl(NH2)ₙ, in the gas", "Ions by the loss of Cl from MCl(NH2)2, in the gas", "Ions by the loss of X from Ti(NH2)2X, in the gas", "Ions by the loss of Cl from TiClX2, in the gas", "Ions by the loss of Cl from TiCl₃₋ₙ(NH2)ₙ, in the gas", "Ions by the loss of Cl from TiCl(NH2)ₙ, in the gas", "Ions by the loss of NH2 from MCl(NH2)2, in the gas", "Ions by the loss of NH2 from Ti(NH2)2X, in the gas", "Ions by the loss of X from TiClX2, in the gas", "Ions by the loss of NH2 from TiClₙ(NH2)2, in the gas", "Ions by the loss of NH2 from TiCl₃₋ₙ(NH2)ₙ, in the gas", "Ions by the loss of NH2 from TiCl(NH2)ₙ, in the gas"], "method": {"program": "PySCF 2.15.1, with density fitting. Our own code converges most of its orbitals, by direct minimisation, moves the atoms, and does some of its sums in a faster order.", "structures": "Relaxed in ωB97X-D3(BJ) and def2-TZVP (def2-SVP on C and H past 12 atoms), with core potentials beyond Kr, and with diffuse s and p functions for an anion. Differences of its forces gave the harmonic vibrations. Hirshfeld's charges and spins rest on spherical, spin-restricted Hartree–Fock atoms in their ground configurations, with fractional fillings.", "search": "A neutral's shapes, conformers and spins were searched with the learned potential OrbMol-v2, and then with DFT. Each ion was relaxed in its likely spins, first in def2-SVP, from the neutral's structure, from forms that the potential proposed and, with up to 8 atoms, from stretched and bent ones. It's the lowest form that any start reached, even if its bonds changed. Other isomers weren't searched for, and may lie lower.", "energies": "Differences of single points on those structures, with all electrons and scalar relativity (X2C), in x2c-TZVPPall with diffuse s, p and d functions (on H, x2c-TZVPall with a diffuse s). Each electronic state is the lowest found in ωB97X-D3(BJ), and the other methods start from it. Open shells are unrestricted, and so is a singlet where that was found to lower it. The main method is ωB97M-V, whose VV10 term is added after convergence, and B2GP-PLYP is a double hybrid. Each species has the spin that is lowest in ωB97M-V, unless all three other functionals put another lower. PBE0, and r²SCAN more so, tend to spread a hole or an extra electron too widely, which makes such ions too stable. An anion counts only if it holds its electron, in ωB97M-V and at its own structure, since the energy of one that doesn't depends on the basis.", "CCSD(T)": "On BHandHLYP's determinant of the same state, in x2c-QZVPPall with diffuse s to f functions (on H, x2c-TZVPPall with diffuse s and p). The empty orbitals are cut to the natural ones with fillings over about 10⁻⁴, and MP2 adds the rest. The valence is correlated, with the outer core of groups 1 to 12 and the filled d shell of groups 13 and 14. It isn't extrapolated to a complete basis.", "shared_terms": "Every method's value includes the same spin–orbit shift, from two-component X2C with Boettger's screening, in a split-valence basis, with 30% exact and 70% non-collinear Slater exchange, whose spin part is scaled where a transition metal's spin would otherwise change. In tests that scaling itself lowered a state by up to 0.14 eV (2% of an ionisation energy), and which states had it isn't recorded. The shift can also miss much of a degenerate level's lowering, which matters most in small radicals of heavy metals. Adiabatic values and thresholds are for 0 K, with the same unscaled zero-point energies. Vertical ones have none. An affinity is positive where the anion lies below the neutral.", "neutrals_whose_search_was_refined_in_PBE0-D3(BJ)_in_dft": ["TiCl(NH2)2", "NH2"]}, "checks_against_measurements": ["On 24 measured vertical ionisation energies of transition metals' compounds (d⁰ and d¹⁰ halides and oxides, metallocenes and two carbonyls), ωB97M-V is off by a mean of 0.22 eV (2.3%), which passes the limit of 5% that was set beforehand, as do its trends. It had no case like this one, so this counts as unchecked.", "On 23 measured adiabatic ionisation energies of transition metals' compounds (small oxides, carbonyls, Cp compounds and three monofluorides), ωB97M-V is off by a mean of 0.22 eV (2.9%), which passes the limit of 5% that was set beforehand, as do its trends. It had no case like this one, so this counts as unchecked.", "On 36 measured adiabatic electron affinities of transition metals' compounds (mostly oxides and carbonyls, with only two halides), ωB97M-V is off by a mean of 0.20 eV (9.8%), which passes the limit of 12% that was set beforehand, as do its trends. It had no case like this one, so this counts as unchecked.", "On 14 measured vertical detachment energies (two thirds of them of metal halides' closed-shell anions), ωB97M-V is off by a mean of 0.13 eV (2.7%), but that is too few to judge. It gave no value for 1 more. Its mean signed error is -2.0%, and its largest is 0.22 eV. Its differences between related molecules are 17% off, and 5 of the 5 that are clearly not zero have the right sign. The other methods' mean errors are PBE0-D3(BJ) 11.1% on 14, r²SCAN-D4 15.0% on 14, B2GP-PLYP-D3(BJ) 5.4% on 14, CCSD(T) 1.2% on 14.", "On 16 measured thresholds of dissociative ionisation (of halomethanes, three hydrides and three carbonyls), ωB97M-V is off by a mean of 0.25 eV (2.1%), which passes the limit of 3% that was set beforehand, as do its trends. It had no case like this one, so this counts as unchecked.", "Vertical affinities and the other thresholds have no check of their own."], "check_of_the_search": "120 of these molecules, of up to 25 atoms, were drawn at random and calculated again from other starts, with twice the search. Of 63 main-group ones, 59 kept their ionisation energies and adiabatic affinity within 0.05 eV (about 0.5% of an ionisation energy), and in 1 a value changed by over 0.2 eV or only one search found the ion. Of 57 with a transition metal, 54 kept their ionisation energies and adiabatic affinity within 0.05 eV (about 0.5% of an ionisation energy), and in none a value changed by over 0.2 eV or only one search found the ion.", "check_in_a_second_code": "Psi4 1.11 repeated ωB97M-V's single points for 56 small molecules drawn at random, from its own first guess and with no search for the electronic state. Of 99 adiabatic ionisation energies and affinities, 88 agree within 0.02 eV (about 0.2% of an ionisation energy, or 1% of an affinity), and 9 differ by over 0.1 eV. In 8 of those Psi4's total energies are the higher, as they would be if it stopped in a higher state. The median difference is 0.3 meV. ", "doubts": ["Some of these results are doubtful; see the notes after them."], "ionisation": {"vertical_ionisation_energy": {"eV": {"ωB97M-V": 7.58, "PBE0-D3(BJ)": 7.43, "r²SCAN-D4": 7.14, "B2GP-PLYP-D3(BJ)": 7.19, "CCSD(T)": 7.3}, "agreement": "They agree on its sign, and span 0.44 eV (6% of ωB97M-V's).", "of_which_eV": {"spin–orbit": 0.0}}, "adiabatic_ionisation_energy": {"eV": {"ωB97M-V": 7.37, "PBE0-D3(BJ)": 7.23, "r²SCAN-D4": 7.0, "B2GP-PLYP-D3(BJ)": 7.08, "CCSD(T)": 7.17}, "agreement": "They agree on its sign, and span 0.37 eV (5% of ωB97M-V's).", "of_which_eV": {"zero-point": 0.05, "spin–orbit": 0.0}}, "the_ion's_relaxation_from_the_neutral's_structure_in_ωB97M-V_eV": -0.27, "the_orbital_that_is_emptied_in_ωB97M-V": {"percent_on": {"Ti 3d": 79, "Ti 4s": 13, "beyond the free atoms' filled and partly filled shells": 5}, "rms_radius_Å": 1.2, "without_that_electron_it_is_a": "singlet"}}, "attachment": {"vertical_electron_affinity": {"eV": {"ωB97M-V": 0.12, "PBE0-D3(BJ)": 0.09, "r²SCAN-D4": 0.1, "B2GP-PLYP-D3(BJ)": -0.01, "CCSD(T)": 0.17}, "agreement": "They leave its sign open, as one is within 0.05 eV of zero, and span 0.18 eV (150% of ωB97M-V's).", "of_which_eV": {"spin–orbit": 0.0}}, "adiabatic_electron_affinity": {"eV": {"ωB97M-V": 0.57, "PBE0-D3(BJ)": 0.52, "r²SCAN-D4": 0.41, "B2GP-PLYP-D3(BJ)": 0.48, "CCSD(T)": 0.48}, "agreement": "They agree on its sign, and span 0.16 eV (28% of ωB97M-V's).", "of_which_eV": {"zero-point": 0.06, "spin–orbit": 0.0}}, "anion's_vertical_detachment_energy": {"eV": {"ωB97M-V": 1.01, "PBE0-D3(BJ)": 1.01, "r²SCAN-D4": 0.87, "B2GP-PLYP-D3(BJ)": 0.93, "CCSD(T)": 0.96}, "agreement": "They agree on its sign, and span 0.14 eV (14% of ωB97M-V's).", "of_which_eV": {"spin–orbit": 0.0}}, "the_ion's_relaxation_from_the_neutral's_structure_in_ωB97M-V_eV": -0.39, "the_extra_electron's_orbital_in_the_relaxed_anion_in_ωB97M-V": {"percent_on": {"Ti 3d": 89, "beyond the free atoms' filled and partly filled shells": 5}, "rms_radius_Å": 1.1, "without_that_electron_it_is_a": "doublet"}}, "breaking": {"a_threshold_is": "The least energy that an electron has to bring, for two parts at rest in their lowest forms. An ion can appear later than that, since no barrier or rate of breaking is calculated, and attachment happens only at the molecule's resonances, which aren't calculated either. A negative threshold means that the step gives out energy. To break a bond into neutrals or an ion pair, an electron usually has to excite the molecule first, which can take several eV more than the energy given. Only the breaks that are listed were calculated, and another, such as one within a ligand or the loss of H2 or HX, may need less.", "breaks": [{"parts": [{"species": "Ti(NH2)2", "name": "diamidotitanium", "spins": {"Ti(NH2)2": "triplet", "Ti(NH2)2⁺": "doublet", "Ti(NH2)2⁻": "doublet"}, "in_ωB97M-V_eV": {"adiabatic ionisation energy": 6.32, "adiabatic electron affinity": 0.42}}, {"species": "Cl", "name": "chlorine atom", "spins": {"Cl": "doublet", "Cl⁺": "triplet", "Cl⁻": "singlet"}, "in_ωB97M-V_eV": {"adiabatic ionisation energy": 12.99, "adiabatic electron affinity": 3.59}}], "thresholds": [{"bond dissociation energy at 0 K": "TiCl(NH2)2 → Ti(NH2)2 + Cl", "eV": {"ωB97M-V": 5.03, "PBE0-D3(BJ)": 5.0, "r²SCAN-D4": 5.12, "B2GP-PLYP-D3(BJ)": 5.06, "CCSD(T)": 5.15}, "agreement": "They agree on its sign, and span 0.15 eV (3% of ωB97M-V's).", "of_which_eV": {"zero-point": -0.06, "spin–orbit": -0.04}}, {"dissociative ionisation": "e⁻ + TiCl(NH2)2 → Ti(NH2)2⁺ + Cl + 2 e⁻", "eV": {"ωB97M-V": 11.35, "PBE0-D3(BJ)": 11.34, "r²SCAN-D4": 11.48, "B2GP-PLYP-D3(BJ)": 11.4, "CCSD(T)": 11.54}, "agreement": "They agree on its sign, and span 0.20 eV (2% of ωB97M-V's).", "of_which_eV": {"zero-point": -0.01, "spin–orbit": -0.04}, "dissociation_energy_of_TiCl(NH2)2⁺_into_these_in_ωB97M-V_eV": 3.99}, {"dissociative ionisation": "e⁻ + TiCl(NH2)2 → Ti(NH2)2 + Cl⁺ + 2 e⁻", "eV": {"ωB97M-V": 18.02, "PBE0-D3(BJ)": 17.97, "r²SCAN-D4": 18.15, "B2GP-PLYP-D3(BJ)": 17.95, "CCSD(T)": 18.05}, "agreement": "They agree on its sign, and span 0.20 eV (1% of ωB97M-V's).", "of_which_eV": {"zero-point": -0.06, "spin–orbit": -0.01}, "dissociation_energy_of_TiCl(NH2)2⁺_into_these_in_ωB97M-V_eV": 10.65}, {"dissociative attachment": "e⁻ + TiCl(NH2)2 → Ti(NH2)2⁻ + Cl", "eV": {"ωB97M-V": 4.61, "PBE0-D3(BJ)": 4.68, "r²SCAN-D4": 4.85, "B2GP-PLYP-D3(BJ)": 4.77, "CCSD(T)": 4.62}, "agreement": "They agree on its sign, and span 0.24 eV (5% of ωB97M-V's).", "of_which_eV": {"zero-point": -0.1, "spin–orbit": -0.04}, "dissociation_energy_of_TiCl(NH2)2⁻_into_these_in_ωB97M-V_eV": 5.17}, {"dissociative attachment": "e⁻ + TiCl(NH2)2 → Ti(NH2)2 + Cl⁻", "eV": {"ωB97M-V": 1.44, "PBE0-D3(BJ)": 1.48, "r²SCAN-D4": 1.55, "B2GP-PLYP-D3(BJ)": 1.55, "CCSD(T)": 1.63}, "agreement": "They agree on its sign, and span 0.19 eV (13% of ωB97M-V's).", "of_which_eV": {"zero-point": -0.06, "spin–orbit": 0.0}, "dissociation_energy_of_TiCl(NH2)2⁻_into_these_in_ωB97M-V_eV": 2.01}, {"ion pair": "e⁻ + TiCl(NH2)2 → Ti(NH2)2⁺ + Cl⁻ + e⁻", "eV": {"ωB97M-V": 7.77, "PBE0-D3(BJ)": 7.82, "r²SCAN-D4": 7.91, "B2GP-PLYP-D3(BJ)": 7.89, "CCSD(T)": 8.02}, "agreement": "They agree on its sign, and span 0.25 eV (3% of ωB97M-V's).", "of_which_eV": {"zero-point": -0.01, "spin–orbit": 0.0}}]}, {"parts": [{"species": "TiCl(NH2)", "name": "amidochlorotitanium", "spins": {"TiCl(NH2)": "triplet", "TiCl(NH2)⁺": "doublet", "TiCl(NH2)⁻": "doublet"}, "in_ωB97M-V_eV": {"adiabatic ionisation energy": 7.18, "adiabatic electron affinity": 0.88}}, {"species": "NH2", "name": "amino radical", "spins": {"NH2": "doublet", "NH2⁺": "triplet", "NH2⁻": "singlet"}, "in_ωB97M-V_eV": {"adiabatic ionisation energy": 11.11, "adiabatic electron affinity": 0.67}}], "thresholds": [{"bond dissociation energy at 0 K": "TiCl(NH2)2 → TiCl(NH2) + NH2", "eV": {"ωB97M-V": 3.97, "PBE0-D3(BJ)": 3.94, "r²SCAN-D4": 4.0, "B2GP-PLYP-D3(BJ)": 4.03, "CCSD(T)": 4.19}, "agreement": "They agree on its sign, and span 0.25 eV (6% of ωB97M-V's).", "of_which_eV": {"zero-point": -0.16, "spin–orbit": 0.0}}, {"dissociative ionisation": "e⁻ + TiCl(NH2)2 → TiCl(NH2)⁺ + NH2 + 2 e⁻", "eV": {"ωB97M-V": 11.15, "PBE0-D3(BJ)": 11.09, "r²SCAN-D4": 11.11, "B2GP-PLYP-D3(BJ)": 11.18, "CCSD(T)": 11.36}, "agreement": "They agree on its sign, and span 0.27 eV (2% of ωB97M-V's).", "of_which_eV": {"zero-point": -0.13, "spin–orbit": 0.0}, "dissociation_energy_of_TiCl(NH2)2⁺_into_these_in_ωB97M-V_eV": 3.79}, {"dissociative ionisation": "e⁻ + TiCl(NH2)2 → TiCl(NH2) + NH2⁺ + 2 e⁻", "eV": {"ωB97M-V": 15.08, "PBE0-D3(BJ)": 15.03, "r²SCAN-D4": 15.08, "B2GP-PLYP-D3(BJ)": 15.11, "CCSD(T)": 15.31}, "agreement": "They agree on its sign, and span 0.28 eV (2% of ωB97M-V's).", "of_which_eV": {"zero-point": -0.22, "spin–orbit": 0.0}, "dissociation_energy_of_TiCl(NH2)2⁺_into_these_in_ωB97M-V_eV": 7.72}, {"dissociative attachment": "e⁻ + TiCl(NH2)2 → TiCl(NH2)⁻ + NH2", "eV": {"ωB97M-V": 3.09, "PBE0-D3(BJ)": 3.26, "r²SCAN-D4": 3.34, "B2GP-PLYP-D3(BJ)": 3.35, "CCSD(T)": 3.26}, "agreement": "They agree on its sign, and span 0.26 eV (8% of ωB97M-V's).", "of_which_eV": {"zero-point": -0.2, "spin–orbit": 0.0}, "dissociation_energy_of_TiCl(NH2)2⁻_into_these_in_ωB97M-V_eV": 3.66}, {"dissociative attachment": "e⁻ + TiCl(NH2)2 → TiCl(NH2) + NH2⁻", "eV": {"ωB97M-V": 3.3, "PBE0-D3(BJ)": 3.4, "r²SCAN-D4": 3.47, "B2GP-PLYP-D3(BJ)": 3.38, "CCSD(T)": 3.46}, "agreement": "They agree on its sign, and span 0.17 eV (5% of ωB97M-V's).", "of_which_eV": {"zero-point": -0.17, "spin–orbit": 0.0}, "dissociation_energy_of_TiCl(NH2)2⁻_into_these_in_ωB97M-V_eV": 3.87}, {"ion pair": "e⁻ + TiCl(NH2)2 → TiCl(NH2)⁺ + NH2⁻ + e⁻", "eV": {"ωB97M-V": 10.48, "PBE0-D3(BJ)": 10.55, "r²SCAN-D4": 10.58, "B2GP-PLYP-D3(BJ)": 10.53, "CCSD(T)": 10.63}, "agreement": "They agree on its sign, and span 0.15 eV (1% of ωB97M-V's).", "of_which_eV": {"zero-point": -0.14, "spin–orbit": 0.0}}]}], "notes": ["In ωB97M-V the lowest dissociative ionisation here is e⁻ + TiCl(NH2)2 → TiCl(NH2)⁺ + NH2 + 2 e⁻, at 11.15 eV. It's the lowest in the other methods too.", "In ωB97M-V the lowest dissociative attachment here is e⁻ + TiCl(NH2)2 → Ti(NH2)2 + Cl⁻, at 1.44 eV. It's the lowest in the other methods too."]}, "structures": [{"species": "TiCl(NH2)2", "spin": "doublet", "⟨S²⟩_in_ωB97M-V": 0.75, "in_ωB97X-D3(BJ)": {"parts": [{"part": "Ti", "count": 1, "Hirshfeld_charge_e": 0.52, "Hirshfeld_spin": 0.99}, {"part": "Cl", "count": 1, "distances_Å": {"Ti–Cl": 2.242}, "Hirshfeld_charge_e": -0.24, "Hirshfeld_spin": 0.01}, {"part": "NH2", "count": 2, "distances_Å": {"Ti–N": 1.894}, "Hirshfeld_charge_e": -0.14, "Hirshfeld_spin": 0.0}], "angles_degrees": {"Cl–Ti–N": [121], "N–Ti–N": [118]}, "zero_point_energy_eV": 1.365, "harmonic_wavenumbers_cm⁻¹": "108 109 146 194 238 400 416 479 493 514 691 730 1540 1549 3558 3562 3649 3650", "atoms_Å": "Ti 0.000 0.000 0.000; Cl -0.465 -2.153 0.421; N 1.092 0.486 -1.469; H 1.518 -0.147 -2.133; H 1.344 1.436 -1.712; N -0.689 1.375 1.106; H -1.284 1.250 1.915; H -0.515 2.363 0.975"}}, {"species": "TiCl(NH2)2⁺", "spin": "singlet", "spins_relaxed": ["singlet", "triplet"], "starts_relaxed": {"by the learned potential": 30, "by DFT": 8}, "in_ωB97X-D3(BJ)": {"parts": [{"part": "Ti", "count": 1, "Hirshfeld_charge_e": 0.87}, {"part": "Cl", "count": 1, "distances_Å": {"Ti–Cl": 2.141}, "Hirshfeld_charge_e": -0.04}, {"part": "NH2", "count": 2, "distances_Å": {"Ti–N": 1.814}, "Hirshfeld_charge_e": 0.08}], "angles_degrees": {"Cl–Ti–N": [119], "N–Ti–N": [115]}, "zero_point_energy_eV": 1.42, "harmonic_wavenumbers_cm⁻¹": "65 137 189 372 382 479 485 590 648 672 795 836 1528 1539 3496 3505 3592 3593", "atoms_Å": "Ti 0.000 0.000 0.000; Cl -0.033 -2.021 0.705; N 1.181 0.460 -1.298; H 1.732 -0.206 -1.836; H 1.440 1.411 -1.551; N -0.465 1.333 1.138; H -0.883 1.186 2.055; H -0.295 2.325 0.988"}}, {"species": "TiCl(NH2)2⁻", "spin": "triplet", "⟨S²⟩_in_ωB97M-V": 2.0, "spins_relaxed": ["singlet", "triplet"], "electronic_energies_of_other_low_spins_over_this_one_eV": {"singlet": {"ωB97M-V": 0.13, "PBE0-D3(BJ)": 0.19, "r²SCAN-D4": 0.08, "B2GP-PLYP-D3(BJ)": 0.2, "note": "This is a mixture of spins (⟨S²⟩ is 0.63 in ωB97M-V), so the pure singlet's gap may differ much."}}, "starts_relaxed": {"by the learned potential": 52, "by DFT": 14}, "in_ωB97X-D3(BJ)": {"parts": [{"part": "Ti", "count": 1, "Hirshfeld_charge_e": 0.12, "Hirshfeld_spin": 1.86}, {"part": "Cl", "count": 1, "distances_Å": {"Ti–Cl": 2.397}, "Hirshfeld_charge_e": -0.44, "Hirshfeld_spin": 0.05}, {"part": "NH2", "count": 1, "distances_Å": {"Ti–N": 2.006}, "Hirshfeld_charge_e": -0.33, "Hirshfeld_spin": 0.02}, {"part": "NH2", "count": 1, "distances_Å": {"Ti–N": 2.005}, "Hirshfeld_charge_e": -0.35, "Hirshfeld_spin": 0.07}], "angles_degrees": {"Cl–Ti–N": [118, 126], "N–Ti–N": [116]}, "zero_point_energy_eV": 1.306, "harmonic_wavenumbers_cm⁻¹": "70 89 117 199 261 299 299 346 412 454 536 582 1538 1552 3518 3560 3593 3646", "atoms_Å": "Ti 0.000 0.000 0.000; Cl -0.186 -2.120 1.102; N 0.820 0.318 -1.803; H 1.236 -0.346 -2.442; H 0.879 1.236 -2.225; N -0.723 1.611 0.950; H -1.688 1.923 0.942; H -0.236 2.155 1.653"}}], "notes_on_the_results": {"doubts": ["CCSD(T) is unsure, since its triples move it by 0.63 eV for the vertical ionisation energy.", "The singlet of TiCl(NH2)2⁻ lies too close to its triplet to be sure of its spin.", "In the reference determinant of CCSD(T), Ti(NH2)2⁻ is a mixture of spins (⟨S²⟩ is 1.18, against 0.75 for a pure doublet), which makes CCSD(T) and B2GP-PLYP-D3(BJ) less sure.", "In the reference determinant of CCSD(T), TiCl(NH2)⁻ is a mixture of spins (⟨S²⟩ is 1.03, against 0.75 for a pure doublet), which makes CCSD(T) and B2GP-PLYP-D3(BJ) less sure.", "In the reference determinant of CCSD(T), TiCl(NH2)2⁻ at the neutral's structure is a mixture of spins (⟨S²⟩ is 0.83, against 0.00 for a pure singlet), which makes CCSD(T) and B2GP-PLYP-D3(BJ) less sure.", "In B2GP-PLYP-D3(BJ), TiCl(NH2)2⁻ at the neutral's structure slid away from the electronic state that it started in."]}, "run_times": ["ωB97X-D3(BJ) relaxations of a neutral species, with its vibrations, and its single points in four functionals and with spin–orbit coupling, and its ions at that structure, its Hartree–Fock orbitals and its dipole in small fields, in PySCF, 5 runs (1 to 8 atoms): 20 to 1,108 s each on 4 vCPUs (AMD EPYC).", "CCSD(T) in a quadruple-zeta basis, in PySCF, 6 runs (8 atoms): 106 to 833 s each on 16 vCPUs (AMD EPYC, Intel Xeon).", "search over the ions' shapes, conformers and spins, with the learned potential OrbMol-v2, 4 runs (3 to 8 atoms): 16 to 36 s each on 4 vCPUs (AMD EPYC).", "ωB97X-D3(BJ) relaxations of a cation, with its vibrations, and its single points in four functionals and with spin–orbit coupling, in PySCF, 5 runs (1 to 8 atoms): 14 to 601 s each on 4 vCPUs (AMD EPYC, Intel Xeon).", "ωB97X-D3(BJ) relaxations of an anion, with its vibrations, and its single points in four functionals and with spin–orbit coupling, in PySCF, 5 runs (1 to 8 atoms): 13 to 1,774 s each on 4 vCPUs (AMD EPYC).", "search over shapes, conformers and spins, with the learned potential OrbMol-v2, 2 runs (5 to 7 atoms): 26 to 27 s each on 4 vCPUs (AMD EPYC, Intel Xeon).", "CCSD(T) in a quadruple-zeta basis, in PySCF, 6 runs (5 to 7 atoms): 158 to 970 s each on 8 vCPUs (AMD EPYC).", "CCSD(T) in a quadruple-zeta basis, in PySCF, 6 runs (1 to 3 atoms): 6 to 10 s each on 4 vCPUs (AMD EPYC).", "a repeat of two charges' ωB97M-V single points, for the orbital between them, in PySCF (8 atoms): 180 s on 4 vCPUs (Intel Xeon)."]}